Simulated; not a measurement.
{"formula": "Ca2Cu4Ga3", "space_group": "Cmce", "property": "orbital make-up of the electronic states", "method": {"name": "r²SCAN, with Löwdin's projections of the states", "program": "our DFT code", "known_error": "In our tests on 61 crystals, our DFT code and VASP agreed within 0.05 eV on a centre and 1 point on a share nine times in ten, but another choice of orbitals often changes a share by 10 to 60% of itself, and typically moves a centre by 0.1 eV, or by 0.3 for an early metal's d and 0.7 for a metal's p."}, "notes": ["Our DFT code projects the states on free atoms' orbitals, made orthogonal by Löwdin's method, and our own script averages over energy, so counts and shares are approximate.", "A shell's centre is the mean energy of the middle 80% of its filled states, over all its element's atoms, and its marks are the means around their 10% and 90% points. Its count includes its share of the bonds, so a formally empty shell has one too.", "Energies are from the Fermi level, and states are counted down to −12 eV, or −17 for Ga 4s and Ga 4p. A shell may have gaps between its marks, so its centre is a mean and needn't be a level. Weight in a distant band can pull a mark far out, and the centre too.", "Densities of states are of both spins, and are converged to about 5%, except beside narrow peaks and in dips. Those at the Fermi level are averaged over about 0.1 eV, so beside a steep edge they take in its tail.", "The rest of the states lies in shells that aren't named, such as most elements' outer s, or in no orbital, as between the atoms. Most metals' empty p shells aren't projected on, so their neighbours' counts and shares take in part of that weight.", "The empty d shell of Ca is projected on for the shares, and not for the counts.", "The d shell of Ca is wide enough to take in part of the neighbours' states, so its weight at the Fermi level can be too high."], "values": {"filled_shells": {"Cu 3d": {"electrons_per_atom": 9.7, "centre_eV": -3.31, "lower_mark_eV": -4.1, "upper_mark_eV": -2.5}, "Ga 4s": {"electrons_per_atom": 1.4, "centre_eV": -6.41, "lower_mark_eV": -8.9, "upper_mark_eV": -1.6}, "Ga 4p": {"electrons_per_atom": 2.8, "centre_eV": -2.78, "lower_mark_eV": -6.3, "upper_mark_eV": -0.4}}, "states_at_the_fermi_level_per_eV_per_atom": 0.36, "mean_states_per_eV_per_atom_in_ranges_from_the_fermi_level": {"−1.5 to 0 eV": 0.41, "−0.3 to 0 eV": 0.39, "0 to 0.3 eV": 0.34, "0 to 1.5 eV": 0.37}, "shares_at_the_fermi_level_percent": {"Ga 4p": 45, "Ca 3d": 20, "Cu 3d": 12, "Ga 4s": 5, "the rest": 19}, "states_at_the_fermi_level_per_eV_per_atom_of_its_element": {"Ca 3d": 0.33, "Cu 3d": 0.094, "Ga 4s": 0.056, "Ga 4p": 0.48}}, "structure": {"cell": {"a": 5.579, "b": 15.412, "c": 7.081}, "sites": [["Ca", "8f", 0, 0.102, 0.4007], ["Cu", "8e", 0.25, 0.4259, 0.25], ["Cu", "8f", 0, 0.1675, -0.002], ["Ga", "4a", 0, 0, 0], ["Ga", "8e", 0.25, 0.2614, 0.25]], "relaxed_in": "r²SCAN", "starting_structure": "a calculated one from the Alexandria database"}, "ground_state": {"method": "r²SCAN", "program": "our DFT code", "energy_above_hull_meV_per_atom": 77, "magnetic_order": "none"}, "notes_on_the_results": {"notes": ["Within 1.5 eV of the Fermi level the density of states, per eV and atom and averaged over about 0.1 eV, is highest (0.45) at +0.75 eV. Within 1.5 eV of the Fermi level it is lowest (0.32) at +1.40 eV."]}, "run_times": {"this_property": ["Our DFT code, r²SCAN single point with density of states, 2 runs (18 atoms, 245 k-points, 1,690-point k-mesh for the density of states): 2.2 to 2.3 min each on 16 vCPUs (Intel Xeon).", "Of these, the runs added for the analysis of the shells (methods run: r²SCAN) used 37 vCPU-minutes.", "Of these, the runs added for the analysis of the Fermi level (methods run: r²SCAN) used 36 vCPU-minutes.", "A calculation may also rest on runs that weren't added for it."]}}